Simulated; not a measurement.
{"material": "GeH on BiTeI", "family": "stacked monolayers of unlike semiconductors", "design": {"first": "BiTeI", "second": "GeH"}, "what": "The band offsets of one monolayer on another. The barrier for an electron is the second sheet's conduction edge less the first's, and for a hole the first's valence edge less the second's. Where a sheet's two faces are of different elements, the one named last faces the other sheet. A polar sheet's free structure may be given either way up. No sheet's stability was tested. Structures are Cartesian, in Å.", "method": "The programs are VASP 6.6.1 (our patched build r9) and our DFT code, both without spin polarisation. Each free sheet is relaxed in r²SCAN+rVV10 in VASP, within its structure type, after a rough relaxation in PBEsol. Its band edges against the vacuum are from HSE06 in VASP, plus a shift by spin–orbit coupling. Its r²SCAN edges, which are given for comparison, are also VASP's, without the coupling. For BiTeI, the spin–orbit shift is the difference between HSE06's bands with and without the coupling, in our DFT code. That sheet's bands are then interpolated onto a finer k-mesh, with the help of r²SCAN's bands with the coupling, also from our DFT code. The rise in the vacuum level across BiTeI is from HSE06 in VASP, plus what the coupling adds to it in our DFT code's HSE06. For GeH, the spin–orbit shift is from r²SCAN in VASP. A slightly strained common cell gives the spacing, the binding and the dipole that joining makes, which is added to the offsets. The stack is relaxed in r²SCAN+rVV10 in VASP, with no dipole correction, and then in our DFT code, with a dipole correction, to forces of 0.03 eV/Å. Its binding and dipole are from single points in r²SCAN+rVV10 in our DFT code, with a dipole correction and without spin–orbit coupling. The common cell stands for a twisted or incommensurate stack, on which the spacing and binding depend. The sheets' mixing of states and screening of each other are left out, as are excitons, and an alloy is one ordered cell. The check against measurements used only VASP, with spin–orbit shifts from r²SCAN, so the steps in our DFT code are untested against measurement.", "check_against_measurements": {"summary": "No barrier for electrons was scored against a measurement in this family. Five between dichalcogenides of Mo, W or Pt were missed by 0.07 eV on average (Baranowski 2017, Li 2021, Catanzaro 2023, Zhao 2024, Zhang 2025). The one that was found for another sheet, from MoS₂ into BN, is converted from two measurements for holes that disagree (Xing 2020, Huberich 2026), and the calculation is 1.3 eV under their mean. The barrier for holes failed its check, mostly through doubtful measurements that it missed by up to 2.8 eV, as from WSe₂ into SnS₂ (Zribi 2019). It was 0.4 to 0.5 eV too small into BN from three dichalcogenides (Ulstrup 2019, Sushko 2020, Magorrian 2022), and 0.4 too large from MoSe₂ into PbI₂ (Xiao 2020). From WS₂ into GaS it is 0.97 eV, against 0.58 for stoichiometric GaS and 0.92 for a sulphur-poor film (Lu 2021). The least change below is a guess from those misses. No binding energy was checked.", "properties": {"barrier for electrons": {"bar": "unchecked", "least_change_taken_as_resolved": "0.6 eV"}}, "failed": {"barrier for holes": "an error in a change of 1.12 eV, against a bar of 0.35 and 1.07 for predicting no change, mostly through three doubtful measurements among nine"}}, "caution": "Some of these results are doubtful; see the notes after them.", "first": {"name": "BiTeI", "formula": "BiTeI", "structure_type": "octahedra, like CdI₂", "edges_against_the_facing_vacuum_eV": {"r2SCAN": {"valence": -6.195, "conduction": -4.311}, "HSE06": {"valence": -6.44, "conduction": -4.316}, "HSE06_with_spin_orbit_shift": {"valence": -6.296, "conduction": -5.323}}, "edges_in_this_cell's_zone": ["0.24 Å⁻¹ from Γ", "0.07 Å⁻¹ from Γ"], "gap_eV": 0.974, "least_direct_gap_eV": 1.144, "vacuum_rise_from_far_to_facing_side_eV": 0.572, "before_relaxing": {"symbols": ["I", "Bi", "Te"], "cell": [[4.3043, 0.0, 0.0], [-2.15215, 3.727633, 0.0], [0.0, 0.0, 17.378938]], "positions": [[0.0, 2.485089, 7.0], [0.0, 0.0, 8.698362], [2.15215, 1.242544, 10.378938]]}, "relaxed": {"symbols": ["I", "Bi", "Te"], "cell": [[4.355657, 0.0, 0.0], [-2.177829, 3.77211, 0.0], [0.0, 0.0, 17.788384]], "positions": [[-0.0, 2.51474, 7.0], [-0.0, 0.0, 9.077752], [2.177829, 1.25737, 10.788384]]}}, "second": {"name": "GeH", "formula": "GeH", "structure_type": "a honeycomb capped on both sides", "edges_against_the_facing_vacuum_eV": {"r2SCAN": {"valence": -5.007, "conduction": -3.434}, "HSE06": {"valence": -5.224, "conduction": -3.176}, "HSE06_with_spin_orbit_shift": {"valence": -5.13, "conduction": -3.178}}, "edges_in_this_cell's_zone": ["Γ", "Γ"], "gap_eV": 1.952, "least_direct_gap_eV": 1.952, "vacuum_rise_from_far_to_facing_side_eV": -0.0, "before_relaxing": {"symbols": ["H", "Ge", "Ge", "H"], "cell": [[4.008, 0.0, 0.0], [-2.004, 3.47103, 0.0], [0.0, 0.0, 17.656641]], "positions": [[0.0, 0.0, 7.0], [0.0, 0.0, 8.51], [-0.0, 2.31402, 9.146641], [-0.0, 2.31402, 10.656641]]}, "relaxed": {"symbols": ["H", "Ge", "Ge", "H"], "cell": [[3.999243, 0.0, 0.0], [-1.999622, 3.463446, 0.0], [0.0, 0.0, 17.814581]], "positions": [[0.0, 0.0, 7.0], [0.0, 0.0, 8.537005], [0.0, 2.308964, 9.277576], [0.0, 2.308964, 10.814581]]}}, "alignment": "type III, with the conduction edge of BiTeI 0.20 eV below the valence edge of GeH", "barriers_from_first_into_second_eV": {"electron": 2.155, "hole": -1.177}, "stack": {"principal_strains": [[0.0208, 0.0208], [-0.0195, -0.0195]], "spacing_A": 2.644, "rigid_binding_meV_per_A2": 8.16, "rise_of_second_sheet_by_the_dipole_eV": 0.01, "before_relaxing": {"symbols": ["I", "Bi", "Te", "I", "Bi", "Te", "I", "Bi", "Te", "I", "Bi", "Te", "I", "Bi", "Te", "I", "Bi", "Te", "I", "Bi", "Te", "H", "Ge", "Ge", "H", "H", "Ge", "Ge", "H", "H", "Ge", "Ge", "H", "H", "Ge", "Ge", "H", "H", "Ge", "Ge", "H", "H", "Ge", "Ge", "H", "H", "Ge", "Ge", "H", "H", "Ge", "Ge", "H", "H", "Ge", "Ge", "H"], "cell": [[11.763243, 0.0, 0.0], [-5.88162, 10.187266, 0.0], [0.0, 0.0, 24.518965]], "positions": [[5.04139, 0.970216, 10.788384], [7.562085, 1.455324, 8.710632], [5.881622, 3.395756, 7.0], [4.201159, 5.336188, 10.788384], [6.721854, 5.821295, 8.710632], [5.041391, 7.761727, 7.0], [0.840232, 2.42554, 10.788384], [3.360927, 2.910648, 8.710632], [1.680464, 4.85108, 7.0], [3.360928, 9.702159, 10.788384], [0.0, 0.0, 8.710632], [10.08278, 1.940432, 7.0], [1e-06, 6.791511, 10.788384], [2.520696, 7.276619, 8.710632], [0.840233, 9.217051, 7.0], [8.402317, 3.880864, 10.788384], [-0.840231, 4.365971, 8.710632], [-2.520694, 6.306404, 7.0], [-4.201157, 8.246835, 10.788384], [-1.680462, 8.731943, 8.710632], [2.520695, 0.485109, 7.0], [-3.61108, 6.961511, 17.518965], [-3.61108, 6.961511, 15.98196], [-1.65054, 5.829592, 15.241389], [-1.65054, 5.829592, 13.704384], [0.310001, 6.961511, 17.518965], [0.310001, 6.961511, 15.98196], [2.270541, 5.829592, 15.241389], [2.270541, 5.829592, 13.704384], [4.231082, 6.961511, 17.518965], [4.231082, 6.961511, 15.98196], [6.191622, 5.829592, 15.241389], [6.191622, 5.829592, 13.704384], [-1.65054, 3.565755, 17.518965], [-1.65054, 3.565755, 15.98196], [0.31, 2.433837, 15.241389], [0.31, 2.433837, 13.704384], [2.270541, 3.565755, 17.518965], [2.270541, 3.565755, 15.98196], [4.231081, 2.433837, 15.241389], [4.231081, 2.433837, 13.704384], [6.191622, 3.565755, 17.518965], [6.191622, 3.565755, 15.98196], [8.152162, 2.433837, 15.241389], [8.152162, 2.433837, 13.704384], [0.31, 0.17, 17.518965], [0.31, 0.17, 15.98196], [-3.61108, 9.225348, 15.241389], [-3.61108, 9.225348, 13.704384], [4.231081, 0.17, 17.518965], [4.231081, 0.17, 15.98196], [0.310001, 9.225348, 15.241389], [0.310001, 9.225348, 13.704384], [8.152162, 0.17, 17.518965], [8.152162, 0.17, 15.98196], [4.231082, 9.225348, 15.241389], [4.231082, 9.225348, 13.704384]]}, "relaxed": {"symbols": ["I", "Bi", "Te", "I", "Bi", "Te", "I", "Bi", "Te", "I", "Bi", "Te", "I", "Bi", "Te", "I", "Bi", "Te", "I", "Bi", "Te", "H", "Ge", "Ge", "H", "H", "Ge", "Ge", "H", "H", "Ge", "Ge", "H", "H", "Ge", "Ge", "H", "H", "Ge", "Ge", "H", "H", "Ge", "Ge", "H", "H", "Ge", "Ge", "H", "H", "Ge", "Ge", "H", "H", "Ge", "Ge", "H"], "cell": [[11.763243, 0.0, 0.0], [-5.88162, 10.187266, 0.0], [0.0, 0.0, 24.414155]], "positions": [[5.030479, 1.008223, 10.848724], [7.535198, 1.510164, 8.819034], [5.852839, 3.438497, 7.143941], [4.184805, 5.375694, 10.838699], [6.698365, 5.869029, 8.803627], [5.011577, 7.831767, 7.160656], [0.840066, 2.481237, 10.869561], [3.339733, 2.957188, 8.820376], [1.657483, 4.903509, 7.168107], [3.305993, 9.765687, 10.861234], [-0.024781, 0.049587, 8.84036], [10.072614, 1.99541, 7.175903], [-0.006864, 6.848623, 10.873778], [2.496827, 7.331829, 8.828343], [0.814599, 9.268298, 7.164643], [8.362544, 3.958624, 10.846952], [-0.855564, 4.418962, 8.839306], [-2.526686, 6.348341, 7.160076], [-4.231592, 8.258068, 10.849755], [-1.701059, 8.773473, 8.829362], [2.488716, 0.521365, 7.172174], [-3.711976, 6.75942, 17.192713], [-3.620031, 6.912567, 15.667615], [-1.649177, 5.755437, 14.955613], [-1.662407, 5.603709, 13.429513], [0.316144, 6.980418, 17.176209], [0.31233, 6.940215, 15.641222], [2.263805, 5.761061, 14.924038], [2.221599, 5.610364, 13.398802], [4.350179, 6.674438, 17.146529], [4.268947, 6.874957, 15.625015], [6.228363, 5.831766, 14.721824], [6.275177, 5.929734, 13.195744], [-1.910296, 3.703387, 17.455149], [-1.703901, 3.567683, 15.942833], [0.309153, 2.374624, 15.430935], [0.286911, 2.231184, 13.899494], [2.537833, 3.717017, 17.426925], [2.324135, 3.577665, 15.916094], [4.176611, 2.424415, 14.921372], [3.94732, 2.428666, 13.406019], [6.18434, 3.673497, 17.025415], [6.205957, 3.562813, 15.490785], [8.218104, 2.364613, 14.983237], [8.438683, 2.272682, 13.468553], [0.353881, -0.027054, 17.723028], [0.334805, 0.102196, 16.199105], [-3.639769, 9.255672, 15.169529], [-3.843926, 9.440903, 13.659481], [4.442469, 0.222324, 17.250104], [4.290944, 0.170594, 15.723476], [0.338325, 9.208913, 14.87931], [0.391259, 9.265891, 13.348839], [7.987642, 0.124314, 17.3343], [8.137732, 0.12003, 15.808387], [4.307618, 9.229774, 15.19916], [4.50163, 9.429465, 13.68911]]}}, "notes_on_the_results": {"warnings": ["Whatever its alignment is said to be, the junction has next to no gap, by HSE06's or r²SCAN's edges or at the k-points of the strained stack. Electrons can then cross between the sheets, which the stack's coarse k-mesh counts badly, so the dipole, the barriers and the type of alignment are unreliable.", "In this cell GeH ripples by 0.7 Å from crest to trough, in r²SCAN+rVV10. The spacing is between the faces' mean heights, and the binding is against the sheets held in that shape. The cell compresses that sheet, which probably enlarges the ripple."]}, "run_times": ["HSE06 bands of a free sheet in our DFT code, on 12×12 k-points (3 atoms): 35 s on 16 vCPUs (Intel Xeon).", "HSE06 bands of a free sheet with spin–orbit coupling in our DFT code, on 12×12 k-points (3 atoms): 598 s on 16 vCPUs (Intel Xeon).", "r²SCAN bands of a free sheet with spin–orbit coupling in our DFT code, on 24×24 k-points (3 atoms): 79 s on 16 vCPUs (Intel Xeon).", "relaxation in r²SCAN+rVV10, in our DFT code (57 atoms): 102 s on 8 vCPUs (AMD EPYC).", "single point in r²SCAN+rVV10, in our DFT code, 3 runs (21 to 57 atoms): 33 to 64 s each on 8 vCPUs (Intel Xeon)."]}